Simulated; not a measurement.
{"conductor": "NiSi (MnP type)", "space_group": "Pnma (62)", "shape": "a free-standing (001) film with both faces ending in Si that, as cut, lies 0.59 Å above the next layer, of Ni", "atoms_in_the_bare_cut's_repeat": "Ni6Si6", "cover_on_the_upper_face": "Cl", "nominal_thickness_nm_at_r²SCAN's_lattice": 0.84, "series": ["The (001) films of NiSi (MnP type) with both faces ending in Si that, as cut, lies 0.59 Å above the next layer, of Ni, with Cl on the upper face", "Covers on the 0.84 nm (001) film of NiSi (MnP type) with both faces ending in Si that, as cut, lies 0.59 Å above the next layer, of Ni"], "about": "The ballistic conductance counts the channels that are open along the current, with the atoms at rest. It's the most that this perfect periodic structure could pass, with ideal contacts, and isn't a resistivity: a real line conducts far less once it's longer than a mean free path, and roughness can scatter its surface's states most.", "method": "Plane-wave PAW DFT in VASP, in r²SCAN, PBEsol and RPBE, at 450 eV, with the datasets Si, Cl and Ni, about 13 Å of vacuum and no dipole correction. The structure is r²SCAN's, and in PBEsol and RPBE it's scaled evenly to that method's own bulk volume, without being relaxed again. The self-consistent run, which gives the work function, has a Gaussian smearing of 0.06 eV, and k-points that span 60 Å or more. In its fixed potential we took the bands and their slopes at 966 k-points in r²SCAN, on a mesh that is 3 times as fine near the Fermi level. Our own script then continued each level linearly across its cell of that mesh, found the chemical potential at 300 K, and averaged the number of open channels over the electrons' energies. The bulk's values are calculated likewise, along the same direction. The nominal thickness is that of a layer that holds the conductor's atoms at the bulk's mean volume for an atom. The adsorption energy is over the bare film and half of a molecule of Cl2, at 0 K and with no zero-point energy, so a negative one binds. 1 fΩ m² is 10⁻¹⁵ Ω m², and one quantum is 77.5 µS.", "structure_found_by": "It's a flat cut through the crystal. It keeps r²SCAN's bulk lattice along its plane, in the shortest repeat. PBEsol relaxed all its atoms, both as cut and from a shaken start with no symmetry. The shaken one ended no lower, to within 5 meV, so r²SCAN then relaxed the other. Longer repeats and other packings weren't searched, so it needn't be the lowest form, and a real film might reconstruct or break up. One Cl atom in each repeat was then set on the upper face at 6 places in turn, and the whole film was shaken and relaxed in PBEsol. Those ended up to 0.00 eV apart, and r²SCAN relaxed the lowest, in any symmetry that it nearly had and that cost it no energy. Other coverages, other orders and starts beneath the face weren't tried. The cover has one atom in each repeat of the bare film, or 5.9 per nm². It's perfectly ordered, so it changes the bands but scatters nothing. Its atoms lie 3.3 Å apart, in rows that are 5.1 Å apart and run at 0° to [010] and 90° to [100]. r²SCAN's relaxation has 0.1 eV of smearing, and k-points that span 40 Å or more. With those it also tried a start with parallel moments and one with mixed signs. No moment of 0.1 μB stayed that lowers the cell by 3 meV, so the final runs start with no spin. r²SCAN was also searched again with its final run's settings, from parallel and mixed moments, and the lowest settled state is taken if it's over 3 meV lower, in that method alone and with no further relaxation. The bare film, with which it's compared, is magnetic in r²SCAN.", "tests": "Our sums gave free electrons' exact conductance within 1% in one, two and three dimensions, but they can miscount at a node or a small gap, usually upwards, unless the mesh there is very fine. Several metals' bulk conductances are within about 1% of those that a second code, our DFT code, gave by another method, and CoSi's and CuAl2's within 3%. A finer mesh moved most tested bulks' by at most about 1%. In seven films, of Cu, Ru, Mo, NiAl, MoP, CoSi and NbAs, a cutoff of 600 eV, 5 Å more vacuum, denser k-points or a finer mesh for the bands moved r²SCAN's conductance by at most 1.1%, its excess energy by 0.4% and its work function by 0.03 eV (0.7%). ", "lab_check": "The conductance hasn't been checked against measurements. The work functions missed our check, on 24 clean faces of ten elements, in films of 1.5 nm or more, against Derry, Kern and Worth's recommended values (as arXiv:1902.07811 quotes them). On average r²SCAN's were 0.28 eV (5.9%) off, PBEsol's 0.20 eV (4.2%) and RPBE's 0.41 eV (8.7%), mostly too low, where our mark was 5%. Their changes between faces were 38 to 43% off, against a mark of 35%, though about 89% had the right sign.", "doubts": ["Some of these results are doubtful; see the notes after them."], "results": {"r²SCAN": {"ballistic_conductance_along": {"[010]": {"in_quanta_of_2e2_over_h_per_nm_of_width": 5.84, "per_area_of_the_cross_section_per_fOhm_m2": 0.541, "the_bulk's_per_fOhm_m2": 0.566, "over_the_bulk's": 0.956, "over_the_bare_film's": 0.921, "quanta_with_the_chemical_potential_shifted_by_eV": {"-0.2": 5.92, "-0.1": 5.75, "+0.1": 6.38, "+0.2": 6.0}, "conductivity_over_the_bulk's_if_all_states_had_one_lifetime": 0.811}, "[100]": {"in_quanta_of_2e2_over_h_per_nm_of_width": 4.48, "per_area_of_the_cross_section_per_fOhm_m2": 0.416, "the_bulk's_per_fOhm_m2": 0.647, "over_the_bulk's": 0.642, "over_the_bare_film's": 0.998, "quanta_with_the_chemical_potential_shifted_by_eV": {"-0.2": 4.5, "-0.1": 4.71, "+0.1": 3.64, "+0.2": 4.1}, "conductivity_over_the_bulk's_if_all_states_had_one_lifetime": 0.327}}, "density_of_states_at_the_chemical_potential_per_eV_and_atom_of_the_conductor": 0.375, "the_bulk's_density_of_states": 0.248, "mean_of_the_two_faces'_work_functions_eV": 4.86, "adsorption_energy_eV_per_atom": -2.44}, "PBEsol": {"lengths_scaled_by": 0.9976, "ballistic_conductance_along": {"[010]": {"in_quanta_of_2e2_over_h_per_nm_of_width": 6.2, "per_area_of_the_cross_section_per_fOhm_m2": 0.577, "the_bulk's_per_fOhm_m2": 0.577, "over_the_bulk's": 0.999, "over_the_bare_film's": 0.904, "quanta_with_the_chemical_potential_shifted_by_eV": {"-0.2": 6.07, "-0.1": 6.02, "+0.1": 6.61, "+0.2": 6.23}, "conductivity_over_the_bulk's_if_all_states_had_one_lifetime": 0.833}, "[100]": {"in_quanta_of_2e2_over_h_per_nm_of_width": 4.48, "per_area_of_the_cross_section_per_fOhm_m2": 0.417, "the_bulk's_per_fOhm_m2": 0.654, "over_the_bulk's": 0.637, "over_the_bare_film's": 0.852, "quanta_with_the_chemical_potential_shifted_by_eV": {"-0.2": 4.43, "-0.1": 4.77, "+0.1": 3.66, "+0.2": 4.4}, "conductivity_over_the_bulk's_if_all_states_had_one_lifetime": 0.316}}, "density_of_states_at_the_chemical_potential_per_eV_and_atom_of_the_conductor": 0.421, "the_bulk's_density_of_states": 0.258, "mean_of_the_two_faces'_work_functions_eV": 4.82, "adsorption_energy_eV_per_atom": -2.27}, "RPBE": {"lengths_scaled_by": 1.0158, "ballistic_conductance_along": {"[010]": {"in_quanta_of_2e2_over_h_per_nm_of_width": 6.17, "per_area_of_the_cross_section_per_fOhm_m2": 0.563, "the_bulk's_per_fOhm_m2": 0.563, "over_the_bulk's": 1.0, "over_the_bare_film's": 0.887, "quanta_with_the_chemical_potential_shifted_by_eV": {"-0.2": 5.81, "-0.1": 5.97, "+0.1": 6.6, "+0.2": 6.13}, "conductivity_over_the_bulk's_if_all_states_had_one_lifetime": 0.846}, "[100]": {"in_quanta_of_2e2_over_h_per_nm_of_width": 4.42, "per_area_of_the_cross_section_per_fOhm_m2": 0.404, "the_bulk's_per_fOhm_m2": 0.637, "over_the_bulk's": 0.633, "over_the_bare_film's": 0.819, "quanta_with_the_chemical_potential_shifted_by_eV": {"-0.2": 4.22, "-0.1": 4.7, "+0.1": 3.65, "+0.2": 4.38}, "conductivity_over_the_bulk's_if_all_states_had_one_lifetime": 0.317}}, "density_of_states_at_the_chemical_potential_per_eV_and_atom_of_the_conductor": 0.442, "the_bulk's_density_of_states": 0.276, "mean_of_the_two_faces'_work_functions_eV": 4.77, "adsorption_energy_eV_per_atom": -2.07}}, "agreement_on_the_conductance_per_area": {"[010]": {"range_across_methods_as_percent_of_their_mean": 6, "it_is": "within 3% of the bulk's in at least one method"}, "[100]": {"range_across_methods_as_percent_of_their_mean": 3, "it_is": "below the bulk's in every method"}}, "inside_the_film": {"about": "In r²SCAN. The shares of the conductance along [010] weigh each state by its projections on the atoms' spheres, which favour d orbitals.", "layers": 12, "spacings_of_the_top_layers_in_the_bulk_and_here_A": [[0.588, 0.649], [0.681, 0.583], [0.588, 0.47]], "the_cover": {"atoms_per_nm2": 5.9, "height_over_the_conductor's_highest_atom_A": 2.04, "bonds_within_1.25_times_its_shortest_A": {"Si": [2.06]}, "percent_of_the_conductance": 1.8}, "percent_of_the_conductance_by_layer_from_the_top": [["Si", 3.5], ["Ni", 15.6], ["Ni", 9.6], ["Si", 3.2], ["Si", 3.4], ["Ni", 12.5], ["Ni", 12.3], ["Si", 3.2], ["Si", 2.8], ["Ni", 11.5], ["Ni", 14.9], ["Si", 5.6]]}, "structure_in_r²SCAN": {"repeat_A": [[3.3378, 0.0, 0.0], [0.0, 5.1166, 0.0]], "currents'_directions": {"[010]": [1.0, 0.0, 0.0], "[100]": [0.0, -1.0, 0.0]}, "atoms_A": [["Si", 2.628, -1.421, 7.662], ["Ni", 4.297, 0.056, 8.094], ["Ni", 4.297, -2.449, 8.734], ["Si", 2.628, -4.025, 9.244], ["Si", 4.297, -0.768, 10.242], ["Ni", 2.628, -2.36, 10.826], ["Ni", 2.628, 0.201, 11.466], ["Si", 4.297, -3.338, 12.026], ["Si", 2.628, -1.426, 13.093], ["Ni", 4.297, 0.123, 13.562], ["Ni", 4.297, -2.536, 14.146], ["Si", 2.628, -4.089, 14.795], ["Cl", -0.709, 0.764, 16.834]]}, "notes_on_the_results": {"doubts": ["Of the bare film. It has moments in r²SCAN, unlike the bulk in these runs. r²SCAN tends to overestimate a metal's moments, so they may be too large or spurious.", "Of the bare film. Only r²SCAN's values are of a state with spin, as the other methods' final runs have none, which is part of their spread.", "Of the bare film. ", "Of the bare film. In r²SCAN two starts ended in different states of the spins. "]}, "run_times": ["r²SCAN relaxation of a bulk crystal, in VASP, 2 runs (8 atoms): 88 to 351 s each on 16 vCPUs (AMD EPYC).", "r²SCAN bands of a bulk crystal, in VASP (8 atoms): 718 s on 32 vCPUs (AMD EPYC).", "PBEsol relaxation of a bulk crystal, in VASP, which ended unfinished (8 atoms): 273 s on 16 vCPUs (AMD EPYC).", "PBEsol relaxation of a bulk crystal, in VASP (8 atoms): 122 s on 16 vCPUs (AMD EPYC).", "PBEsol bands of a bulk crystal, in VASP (8 atoms): 364 s on 32 vCPUs (AMD EPYC).", "RPBE relaxation of a bulk crystal, in VASP, which ended unfinished (8 atoms): 314 s on 16 vCPUs (AMD EPYC).", "RPBE relaxation of a bulk crystal, in VASP (8 atoms): 87 s on 16 vCPUs (AMD EPYC).", "RPBE bands of a bulk crystal, in VASP (8 atoms): 421 s on 32 vCPUs (AMD EPYC).", "PBEsol relaxation of a film, in VASP, 9 runs (12 to 13 atoms): 104 to 3,666 s each on 16 vCPUs (AMD EPYC, Intel Xeon).", "r²SCAN relaxation of a film, in VASP, 2 runs (12 to 13 atoms): 698 to 701 s each on 16 vCPUs (AMD EPYC).", "r²SCAN single point of a film, in VASP, 9 runs (12 to 13 atoms): 201 to 1,291 s each on 16 vCPUs (AMD EPYC, Intel Xeon).", "r²SCAN bands of a film, in VASP, 3 runs (12 to 13 atoms): 4,848 to 15,839 s each on 16 vCPUs (AMD EPYC, Intel Xeon).", "r²SCAN single point of a bulk crystal, in VASP (8 atoms): 356 s on 16 vCPUs (Intel Xeon).", "PBEsol bands of a film, in VASP, 2 runs (12 to 13 atoms): 2,452 to 3,041 s each on 16 vCPUs (AMD EPYC).", "PBEsol single point of a bulk crystal, in VASP (8 atoms): 287 s on 16 vCPUs (Intel Xeon).", "RPBE bands of a film, in VASP, 2 runs (12 to 13 atoms): 2,523 to 4,402 s each on 16 vCPUs (AMD EPYC, Intel Xeon).", "RPBE single point of a bulk crystal, in VASP (8 atoms): 151 s on 16 vCPUs (AMD EPYC).", "PBEsol relaxation of a film, in VASP, which ended unfinished, 3 runs (13 atoms): 1,597 to 1,794 s each on 16 vCPUs (AMD EPYC, Intel Xeon).", "r²SCAN relaxation of a molecule, in VASP, 2 runs (2 atoms): 20 to 36 s each on 16 vCPUs (Intel Xeon).", "r²SCAN single point of a molecule, in VASP (2 atoms): 18 s on 16 vCPUs (AMD EPYC).", "PBEsol single point of a film, in VASP (12 atoms): 181 s on 16 vCPUs (Intel Xeon).", "PBEsol relaxation of a molecule, in VASP, 2 runs (2 atoms): 10 to 11 s each on 16 vCPUs (Intel Xeon).", "PBEsol single point of a molecule, in VASP (2 atoms): 6 s on 16 vCPUs (Intel Xeon).", "RPBE single point of a film, in VASP (12 atoms): 103 s on 16 vCPUs (AMD EPYC).", "RPBE relaxation of a molecule, in VASP, 2 runs (2 atoms): 8 to 14 s each on 16 vCPUs (AMD EPYC).", "RPBE single point of a molecule, in VASP (2 atoms): 9 s on 16 vCPUs (AMD EPYC)."]}